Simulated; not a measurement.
{"formula": "Ho6Co2Al", "space_group": "Immm", "property": "surface energy and work function", "of": {"face": "(1 0 1)", "termination": "half a plane of Al, with Co at 0.76 Å beneath it as cut"}, "method": {"name": "r²SCAN on a slab", "program": "our DFT code", "known_error": "In our r²SCAN tests on four faces of Fe and Ni, work functions were 0.25 to 1.0 eV too low, and Fe's mean surface energy matched measurement; other magnets' are untested."}, "notes": ["The surface stress is rough: in our test on one face of a metal, it went from 0.8 to 1.9 N/m with the mesh and the thickness.", "The moments are sizes, for each element's outermost atoms, however deep those lie. Each is within a sphere whose radius is about 0.4 of its atom's shortest bond, so a change in that bond at the face changes the value by that alone.", "The cut leaves half of one plane on each side, and a face that ends in a whole plane can have very different values.", "The cut breaks 18.8 Ho–Ho (3.45 to 3.64 Å), 9.4 Ho–Al (3.19 to 3.63 Å), 6.3 Ho–Co (2.86 Å) and 1.6 Co–Co (2.22 Å) bonds per nm², for the two new faces together.", "The slab is bare and stoichiometric. A learned potential (PET-OMat) chose its cut and starting positions, from which r²SCAN relaxed it. A reconstruction may have been missed, and no other thickness was tried.", "The remaining notes are on the crystal's structure and ground state.", "Ho is calculated as trivalent, with its 4f electrons held in the core, so their moment and levels are left out. Its PAW file is pslibrary's, regenerated with an added f projector that was set by agreement with VASP.", "r²SCAN puts the magnetic metals Cr, Fe and Co too low in energy beside many of their compounds, so one that has been made can seem unstable, most of all where that element is among its competing phases."], "caution": "Some of these results are doubtful; see the notes after them.", "structure": {"cell": {"a": 9.165, "b": 9.508, "c": 9.811}, "sites": [["Ho", "8l", 0, 0.3017, 0.2381], ["Ho", "8m", 0.1878, 0, 0.1743], ["Ho", "8n", 0.2827, 0.3186, 0], ["Co", "4g", 0, 0.1694, 0], ["Co", "4i", 0, 0, 0.3871], ["Al", "2b", 0, 0.5, 0.5], ["Al", "2d", 0.5, 0, 0.5]], "relaxed_in": "r²SCAN", "starting_structure": "a calculated one from the Open Quantum Materials Database", "slab": {"atoms": 72, "thickness_A": 13.4, "surface_cell": {"a": 9.51, "b": 13.43, "gamma": 90.0}}}, "values": {"surface_energy_J_per_m2": 1.23, "work_function_eV": 3.63, "tensile_surface_stress_averaged_over_directions_N_per_m": 0.3, "outer_atoms_move_out_from_slab_middle_A": {"Al": -0.36}, "moment_within_spheres_of_topmost_atoms_μB": {"Co": 1.03}, "their_moment_within_spheres_in_the_crystal_μB": {"Co": 0.71}}, "ground_state": {"method": "r²SCAN", "program": "our DFT code", "energy_above_hull_meV_per_atom": 7, "magnetic_order_without_4f_moments": "antiferromagnetic"}, "notes_on_the_results": {"notes": ["The slab was started in the crystal's magnetic order, and no other was tried, but the spins of some Co atoms near a face turned over.", "Another cut of this face gives 1.23 J/m², as the mean of its two sides.", "The remaining notes are on the crystal's structure and ground state.", "DFT often gives a metal weak moments, outside its 4f shells, that the real one lacks, so this one's may not be real."]}, "run_times": {"this_property": ["The learned potential PET-OMat, first guess at the structure, which DFT may not use (36 atoms): 10 s on 4 vCPUs (Intel Xeon).", "The learned potential PET-OMat, screening and relaxations of candidate slabs, 4 runs: from 73 s (at most 96 atoms, 1 face) to 5.2 min (at most 96 atoms, 7 faces) on 16 vCPUs (AMD EPYC), summing to 11 min.", "Our DFT code, r²SCAN relaxation in a fixed cell, 5 runs (72 atoms, spin-polarised, cell with vacuum): from 13 min (12 k-points, 5 steps) to 24 min (16 k-points, 9 steps) on 16 vCPUs (Intel Xeon), summing to 91 min.", "Our DFT code, r²SCAN single point, 8 runs (spin-polarised): from 5.3 min (36 atoms, 300 k-points) to 45 min (72 atoms, 24 k-points, cell with vacuum) on 16 vCPUs (Intel Xeon), summing to 2.9 h.", "Together these used 73 vCPU-hours.", "These runs were for 5 cuts of its faces together."]}}